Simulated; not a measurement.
{"step": "Ti(CH3)Cl3* + AlCl2* → Ti(CH3)Cl2* + AlCl3*", "face": "γ-TiAl(110)", "about": "Part of a network of reactions for the thermal atomic layer deposition of TiAl on itself. The slab was cut from the crystal at rev-vdW-DF2's lattice (a = 2.808, c = 4.064 Å), and is 8.4 Å thick, with its lowest 57% of atoms held and Al outermost. Its indices are those of the usual four-atom cell, whose a is √2 times that one. In rev-vdW-DF2 it had the lowest surface energy, by only 1 to 3%, of 8 endings of 5 low-index faces that aren't polar, each in its smallest cell, at chemical potentials midway between those of the film's equilibria with its two neighbouring solids. In rev-vdW-DF2's tests of this slab with Cl, CO and an adatom, a finer k-mesh than the energies' moved an energy of adsorption by up to 0.02 eV (1.3%), a wider cell (where the site was the same) by 0.02 eV (1.4%), and more held layers by 0.09 eV (6.0%), where the percentages are of those energies' mean size. The film is taken to be this form of the crystal, though it may grow in another, or be amorphous. The clean slab has no moment in rev-vdW-DF2, but r²SCAN+rVV10 has a magnetic state that is 5 meV an atom lower, which isn't used.", "method": "Plane-wave PAW DFT in our DFT code. rev-vdW-DF2 made the structures and vibrations, from starts that learned potentials proposed, and r²SCAN+rVV10, optB88-vdW and RPBE are single points on those structures. optB88-vdW is close kin to rev-vdW-DF2, so their agreement shows little, and RPBE has no dispersion, so it binds large fragments too weakly. A star marks what is adsorbed. Each fragment is alone in its cell on a clean face, where a film that grows is crowded and rough. Energies are electronic, with no zero-point energy unless they say so. The slab is Al48Ti36, with its lowest 48 atoms held, in a cell of 1.37 nm² by 25 Å, with a dipole correction. Its k-mesh is 2×2 shifted for structures and 3×3 for energies, which are extrapolated from a Gaussian smearing of 0.2 eV. Each energy had a search for lower electronic states. rev-vdW-DF2's also tested for a magnet, and the other methods have spin only where it found one. Wavenumbers are with the slab held still, so by the reduced mass the stretch of a bond to one of its atoms is too low, by up to about half where that atom is much the lighter. Reactants and products are each at their lowest found, and apart, from runs that aren't among those timed here. For a metal complex that any cycle doses, a whole silane, H2, O2, O3 and N2O, that is only among the forms in which it lands from the gas. Atoms count as bonded within 1.22 times the sum of their covalent radii plus 0.1 Å, and hollows of different stacking aren't told apart.", "search": "The learned potential PET-MAD began 18 scans and 40 guesses with the bonds half made, and refined the lowest, which it also tried at 24 other places. Another learned potential climbed from 32 copies of the lowest tops. DFT tried 3 of the lowest paths, and a lower one may exist. Moves between sites and conformers are taken to be faster than the step. One calculator jumped between all these structures, which is the likely cause of any warning on its trajectory's energy.", "known_errors": ["Against 15 barriers of small molecules on Ru, Rh, Ir and NiAl, derived from measurements (three are those of functionals that match molecular beams, one of them RPBE), the mean absolute error was 0.41 eV (46% of the mean size) in rev-vdW-DF2, 0.50 (55%) in r²SCAN+rVV10, 0.35 (39%) in optB88-vdW and 0.16 (18%) in RPBE. On average rev-vdW-DF2 put the 7 from the gas 0.56 eV (77%) too low, the 5 splittings on the surface 0.29 eV (31%) too low and the 3 recombinations 0.28 eV (22%) too high. In rev-vdW-DF2, 29 differences between them of over 0.2 eV (0.87 on average) were 58% off, and 86% had the right sign. So rev-vdW-DF2 missed our pass mark (0.2 eV and 25%, with differences under 50% off and 85% right in sign). RPBE met it. Trends between faces are barely tested. No measured case had a halogen, a precursor or a large ligand, or was on Mo or a silicide.", "In all 26 whole reactions that were checked against tabulated enthalpies (of metal halides, carbonyls and RuO₄), all four methods put the way from the gaseous precursor to the film too far uphill, by a mean 1.6 to 1.9 eV a molecule (47% to 57% of the mean size). Their spread doesn't show this error, and how it's shared among the steps is unknown.", "A random 162 steps were searched again on PET-MAD alone, about three times as hard and from another seed. In rev-vdW-DF2 its top was over 0.1 eV lower (about 14% of a typical barrier) in 24, and that much higher in 11. Only 10 of the lower ones were converged saddles that lead to the products, and those were at most 0.5 eV lower.", "As a test of the program alone, VASP made r²SCAN+rVV10 single points on the same structures for 1099 steps of smaller fragments without spin. Its barriers differed from our DFT code's by a mean 0.004 eV (0.6% of their mean size), and by at most 0.03."], "outcome": "The top is a saddle that was converged on DFT's forces, with a negative curvature along its mode. DFT relaxations from its two sides gave the structures before and after it. Those could stop at 0.05 eV/Å, so either may be a shelf and no true minimum.", "top_above_the_reactants_eV": {"rev-vdW-DF2": 0.38, "r²SCAN+rVV10": 0.4, "optB88-vdW": 0.37, "RPBE": 0.48, "range": "0.11 eV, 27% of their mean size (0.03 eV without RPBE)"}, "reaction_energy_eV": {"rev-vdW-DF2": 0.32, "r²SCAN+rVV10": 0.36, "optB88-vdW": 0.3, "RPBE": 0.19, "range": "0.17 eV, 58% of their mean size (0.06 eV without RPBE)", "signs": "agree"}, "rates": {"about": "By transition-state theory, at kT/h over the highest in free energy of the top and the two sides, with no tunnelling, diffusion or count of equivalent paths. Where two fragments meet, a constant is per site, and is to be multiplied by both coverages. The adsorbate's atoms vibrate harmonically on a rigid slab, with imaginary modes and those under 50 cm⁻¹ raised to that, which understates the entropy of what is loosely bound.", "°C": [200, 300, 400], "forward": {"rev-vdW-DF2_zero_point_change_to_the_top_eV": -0.02, "rev-vdW-DF2_prefactor_over_the_top_at_300_°C_per_s": "2.3e+12", "log10_rate_constant_per_s": {"rev-vdW-DF2": [8.5, 9.2, 9.7], "r²SCAN+rVV10": [8.2, 9.0, 9.5], "optB88-vdW": [8.6, 9.3, 9.7], "RPBE": [7.4, 8.3, 8.9], "range": [1.2, 1.0, 0.8], "range_without_RPBE": [0.4, 0.3, 0.2]}}, "backward": {"rev-vdW-DF2_zero_point_change_to_the_top_eV": 0.0, "rev-vdW-DF2_prefactor_over_the_top_at_300_°C_per_s": "1.4e+12", "log10_rate_constant_per_s": {"rev-vdW-DF2": [11.5, 11.6, 11.7], "r²SCAN+rVV10": [11.7, 11.8, 11.8], "optB88-vdW": [11.5, 11.6, 11.7], "RPBE": [9.1, 9.7, 10.0], "range": [2.6, 2.1, 1.8], "range_without_RPBE": [0.2, 0.2, 0.1]}}}, "in_rev-vdW-DF2": {"apart": {"Ti(CH3)Cl3*": "Ti to 4 Al and 1 Ti; C to 1 Al; Cl to 1 Al (×3)", "AlCl2*": "Al to 4 Al and 1 Ti; Cl to 1 Al (×2)", "AlCl3*": "Al to 4 Al and 1 Ti; Cl to 1 Al (×2)", "Ti(CH3)Cl2*": "Ti to 4 Al and 1 Ti; C to 1 Al; Cl to 1 Al (×2)"}, "along_the_path": {"before": {"eV_against_the_top_on_the_structures_mesh": -0.32, "parting_Ti1–Cl8_Å": 2.43, "forming_Cl8–Al9_Å": 3.15, "bonded": "Ti to 4 Al and 1 Ti; C to 1 Al; Cl to 1 Al (×4); Al to 4 Al and 1 Ti"}, "top": {"eV_against_the_top_on_the_structures_mesh": 0.0, "parting_Ti1–Cl8_Å": 3.2, "forming_Cl8–Al9_Å": 2.32, "bonded": "Ti to 4 Al and 1 Ti; C to 1 Al; Cl to 1 Al (×5); Al to 4 Al and 1 Ti"}, "after": {"eV_against_the_top_on_the_structures_mesh": -0.1, "parting_Ti1–Cl8_Å": 4.69, "forming_Cl8–Al9_Å": 2.28, "bonded": "Ti to 4 Al and 1 Ti; C to 1 Al; Cl to 1 Al (×5); Al to 4 Al and 1 Ti"}}, "at_the_top": {"bonds_to_the_slab_Å": {"Ti1–Ti(s)": [2.67], "Ti1–Al(s)": [2.74, 2.88, 2.92, 2.92], "C2–Al(s)": [2.17], "Cl6–Al(s)": [2.42], "Cl7–Al(s)": [2.38], "Cl8–Al(s)": [2.67], "Al9–Ti(s)": [2.69], "Al9–Al(s)": [2.78, 2.83, 2.89, 3.03], "Cl10–Al(s)": [2.75], "Cl11–Al(s)": [2.4]}, "own_bonds_Å": {"Ti1–C2": 2.29, "Ti1–Cl6": 2.39, "Ti1–Cl7": 2.42, "Cl8–Al9": 2.32, "Al9–Cl10": 2.24, "Al9–Cl11": 2.35}, "bader_charge_e": -2.29, "bader_charges_e": {"Ti1": 1.14, "C2": -0.72, "Cl6": -0.75, "Cl7": -0.75, "Cl8": -0.83, "Al9": 1.26, "Cl10": -0.83, "Cl11": -0.86}, "work_function_eV": {"clean": 4.29, "with_it": 4.75}, "d_band_centre_of_the_bonded_atoms_when_clean_eV": 1.13, "largest_move_of_a_slab_atom_Å": 0.19, "wavenumbers_cm-1": "40i 54 60 69 87 89 102 110 128 145 149 155 160 165 180 192 201 246 262 280 301 318 330 389 406 578 638 1209 1347 1389 2825 2929 3010", "structure_Å": "Ti1 0.00 0.00 1.46; C2 -1.69 1.30 2.31; H3 -1.37 0.59 3.11; H4 -1.32 2.30 2.60; H5 -2.79 1.29 2.41; Cl6 1.37 -1.71 2.43; Cl7 1.52 1.63 2.38; Cl8 -2.21 -2.02 2.59; Al9 -4.10 -2.74 1.44; Cl10 -4.95 -4.49 2.56; Cl11 -5.60 -1.23 2.45; Ti(s) 0.07 -0.09 -1.21; Al(s) 2.13 -1.50 0.14; Al(s) -2.01 -1.50 -0.02; Al(s) 2.16 1.33 0.10; Al(s) -2.04 1.30 0.17; Ti(s) -4.07 -2.87 -1.25; Al(s) -6.09 -4.32 0.06; Al(s) -1.97 -4.30 -0.06; Al(s) -6.19 -1.46 0.13"}}, "doubts": ["Some of these results are doubtful; see the notes after them."], "notes_on_the_results": {"doubts": ["Ti(CH3)Cl2* has a moment, but r²SCAN+rVV10 would make the whole slab a magnet. So that method ran without spin, and its energy includes rev-vdW-DF2's change with spin, of -0.01 eV.", "Ti(CH3)Cl2* has a moment in RPBE that differs from rev-vdW-DF2's by over 2 μB, so that energy may include the slab's own magnetism."]}, "run_times": ["a search for a fragment's poses with the learned potential PET-MAD (92 atoms): 930 s on 16 vCPUs (AMD EPYC).", "a search for a step's saddles with the learned potential PET-MAD (95 atoms): 795 s on 16 vCPUs (AMD EPYC).", "rev-vdW-DF2 search for a saddle and its ends in our DFT code, with the learned potential PET-MAD choosing the steps, 2 runs (95 atoms): 706 to 1,382 s each on 16 vCPUs (AMD EPYC, Intel Xeon).", "rev-vdW-DF2 relaxation of a slab in our DFT code (84 atoms): 24 s on 16 vCPUs (AMD EPYC).", "rev-vdW-DF2 single point on a slab in our DFT code, with a search for lower electronic states, 3 runs (84 to 95 atoms): 22 to 1,211 s each on 16 vCPUs (AMD EPYC, Intel Xeon).", "r²SCAN+rVV10 single point on a slab in our DFT code, with a search for lower electronic states, 2 runs (84 to 95 atoms): 85 to 128 s each on 16 vCPUs (AMD EPYC).", "optB88-vdW single point on a slab in our DFT code, with a search for lower electronic states, 2 runs (84 to 95 atoms): 35 to 51 s each on 16 vCPUs (AMD EPYC).", "RPBE single point on a slab in our DFT code, with a search for lower electronic states, 2 runs (84 to 95 atoms): 26 to 64 s each on 16 vCPUs (AMD EPYC, Intel Xeon).", "searches for saddles and their ends with a learned potential, and not DFT (95 atoms): 34 s on one shared H100.", "rev-vdW-DF2 force constants of an adsorbate by finite differences in our DFT code, 2 runs (95 atoms): 521 to 615 s each on 16 vCPUs (AMD EPYC, Intel Xeon)."]}